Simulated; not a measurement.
{"formula": "GaAl2As3", "space_group": "Cc", "property": "point defect", "of": {"defect": "Ga on Al's site", "site": ["Al", "4a", 0.4993, 0.0834, 0.4999]}, "method": {"name": "r²SCAN supercell at one k-point, searched from several starting structures in PBEsol, corrected for its size, and set against HSE06's band edges", "program": "VASP 6.6.1, with our DFT code for the band edges and the permittivity, and pydefect 0.10.1 for the correction", "known_error": "This sort of defect wasn't checked systematically, but donors' levels deeper than 0.1 eV were 0.4 eV from measured ones on average, and anion vacancies' 0.6 eV; formation energies were 0.5 eV off for Schottky and Frenkel pairs, nearly all in halides, and a like calculation of neutral oxygen vacancies was 0.8 eV off."}, "notes": ["An electron that might trap itself beside it wasn't sought. Only the nearest neighbours are listed, so longer bonds may be left out.", "The remaining notes are on the crystal's structure and ground state.", "The gap in r²SCAN is typically 20 to 30% too narrow, by our tests."], "caution": "Some of these results are doubtful; see the notes after them.", "values": {"host_band_gap_eV": 2.08, "stable_charges": [0], "transition_levels": [], "formation_energy_with_fermi_level_at_valence_band_top_eV": {"0": -0.02}, "formation_energy_with_fermi_level_in_mid_gap_eV": -0.02, "growth_for_these_energies": {"favours_the_defect": "most", "chemical_potentials_from_elements_at_0_K_eV": {"Ga": 0.0, "Al": -0.34}, "in_equilibrium_with": ["solid AlAs from the Materials Project", "solid GaAs from the Materials Project"]}}, "structure": {"cell": {"a": 6.948, "b": 12.043, "c": 6.948, "beta": 109.41}, "sites": [["Ga", "4a", 0, 0.0831, 0], ["Al", "4a", 0.0001, 0.2499, 0.4999], ["Al", "4a", 0.4993, 0.0834, 0.4999], ["As", "4a", 0.3745, 0.4166, 0.1248], ["As", "4a", 0.3749, 0.2501, 0.6251], ["As", "4a", 0.3752, 0.0834, 0.125]], "relaxed_in": "r²SCAN", "starting_structure": "a calculated one from the Alexandria database"}, "ground_state": {"method": "r²SCAN", "program": "our DFT code", "energy_above_hull_meV_per_atom": 3, "magnetic_order": "none"}, "notes_on_the_results": {"notes": ["Charges from +2 to −2 were calculated, in a supercell of 48 atoms whose images lie 10.6 Å apart. There, at one mean-value k-point, away from Γ, VASP relaxed 17 defect structures with PBEsol, and then, with r²SCAN, the best at each charge that the defect held. A relaxation stops, often at its first step in the second functional, once it is predicted to gain under 4 meV more in the first or 8 meV in the second, and that gain is counted. One that runs out of steps may have up to 50 meV left. The size correction (after Kumagai and Oba) uses a static permittivity of 11.2. Of two sites it is on the one that is lowest at a charge of 0, by 0.00 eV in PBEsol. Its other charges were started only there, and on another site its levels may differ.", "Aligned by the mean electrostatic potential, HSE06's valence-band top lies 0.21 eV below r²SCAN's, and its conduction-band bottom 0.08 eV above r²SCAN's, whose gap is 1.79 eV with the supercell's settings. Unless it is said below, a deep level stays put while those edges move, so its depth changes by that edge's shift.", "The defect is neutral at every Fermi level, with no level in the gap.", "At a charge of 0, it has 4 As at 2.46 Å, where Al had 4 As at 2.46 Å.", "These energies put the crystal 3 meV per atom above its competing phases of other formulas, which is within the functional's error, so it is taken as level with them, which narrows the chemical potentials' range or fixes them.", "With the Fermi level at the valence-band top, the formation energy is 5.59 eV at a charge of −2. By these runs that charge is never stable, and in a larger cell the defect may not keep it.", "When neutral it costs about nothing, so it mixes freely with the host."]}, "run_times": {"this_property": ["Our DFT code, r²SCAN single point (12 atoms, 36 k-points): 12 s on 4 vCPUs (AMD EPYC).", "Our DFT code, HSE06 single point with band energies (12 atoms, 36 k-points, bands at 1 k-point): 69 s on 16 vCPUs (AMD EPYC).", "Our DFT code, r²SCAN single point with band energies (12 atoms, 80 k-points, bands at 4 k-points): 15 s on 4 vCPUs (AMD EPYC).", "Our DFT code, r²SCAN DFPT Γ-point phonons, permittivity and Born charges with their ground state (12 atoms, 4×4×4 k-mesh, 6×6×6 k-mesh for the density and further k-points of its own for the field's response): 83 s on 16 vCPUs (AMD EPYC).", "pydefect, finite-size charge corrections, 14 runs: 1 to 2 s each on 4 vCPUs (AMD EPYC), summing to 26 s.", "Its runs, timed or not, include those on the perfect crystal, and any on an element, but not those behind its hull of competing phases."]}}